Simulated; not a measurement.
{"formula": "CoAl2Cl8", "space_group": "C2/c", "property": "band gap", "method": {"name": "HSE06, without phonons or spin–orbit coupling", "program": "dft", "known_error": "In our tests on 44 magnetic insulators of 3d metals, HSE06 missed the measured gap, mostly an edge of absorption, by 0.7 eV on average, and was usually too wide."}, "notes": ["Excitations within a partly filled d shell can absorb light far below this gap.", "Coordinates of k are in the reciprocal axes of the conventional cell.", "The remaining notes are on the crystal's structure and ground state.", "r²SCAN+U+rVV10 can choose the wrong magnetic order, or give one to a crystal that really has none."], "caution": "The crystal's structure or ground state is in some doubt; see the notes after the results.", "structure": {"cell": {"a": 16.837, "b": 7.454, "c": 11.563, "beta": 131.39}, "sites": [["Co", "4e", 0, -0.0076, 0.25], ["Al", "8f", 0.089, 0.2528, 0.5347], ["Cl", "8f", 0.0698, 0.2318, 0.1895], ["Cl", "8f", 0.0863, 0.2475, 0.7197], ["Cl", "8f", 0.1556, 0.0084, 0.5254], ["Cl", "8f", 0.1667, 0.4863, 0.5554]], "relaxed_in": "r²SCAN+U+rVV10 (U = 2.3 eV on Co)", "starting_structure": "a calculated one from the Materials Project"}, "values": {"band_gap_eV": 4.31, "gap_type": "direct", "valence_top_at": "Γ", "conduction_bottom_at": "Γ", "least_direct_gap_eV": 4.31, "sizes_of_the_largest_moments_within_atomic_spheres_μB": {"Co": 2.69}}, "ground_state": {"method": "r²SCAN+U+rVV10", "program": "dft", "energy_above_hull_meV_per_atom": 28, "band_gap_eV": 3.2, "magnetic_order": "antiferromagnetic", "kind_of_order_is_decided_in_this_method": false}, "notes_on_the_results": {"notes": ["The conduction bands are as low at the zone-boundary point k = (0, 0, 0.5), to within 0.01 eV.", "The remaining notes are on the crystal's structure and ground state.", "The magnetic order is undecided, since the lowest states are too close to rank with confidence."]}, "run_times": {"this_property": ["HSE06 single point with band energies (22 atoms, 16 k-points, bands at 4 k-points, spin-polarised): 2.2 min on 16 vCPUs (AMD EPYC)."]}}